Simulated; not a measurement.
{"material": "amorphous Ta₅₄Nb₃₆Si₁₀ oxide", "nominal_atomic_percent": {"Nb": 10.43, "O": 71.01, "Si": 2.9, "Ta": 15.65}, "how_its_cells_were_made": "The learned potential PET-MAD-S 1.6 cooled 6 melts of about 100 atoms (starting temperature 3900 to 4400 K) at 87 to 98 K/ps, with its pressure corrected to DFT's, to 45% of their starting temperature, and then to 300 K in a few ps. VASP, in r²SCAN+rVV10 without spin, then relaxed each glass's atoms and volume at 0 K. Springs kept the hot anions from pairing. So fast a quench leaves more disorder than a real glass has, and the composition may really crystallise or unmix.", "cell": "Number 5 of 6. One cell's values scatter about the glass's.", "atoms_in_the_cell": {"Nb": 10, "O": 71, "Si": 3, "Ta": 16}, "structure": {"method": "A learned potential's quench, last relaxed in r²SCAN+rVV10 by our DFT code.", "cubic_cell_side_angstrom": 11.162, "positions_angstrom": {"Nb": [[8.43, 7.61, 9.4], [2.06, 6.88, 8.39], [8.21, 9.45, 6.02], [8.47, 6.52, 2.0], [8.24, 2.6, 9.48], [10.47, 0.53, 4.21], [7.24, 10.66, 9.08], [6.79, 6.18, 5.47], [1.75, 10.31, 1.62], [6.47, 9.19, 1.3]], "O": [[1.23, 5.0, 8.96], [0.66, 0.03, 0.1], [5.26, 8.2, 0.27], [10.47, 6.68, 2.15], [2.85, 9.07, 0.67], [7.7, 0.1, 7.0], [1.06, 2.56, 8.73], [5.61, 8.56, 2.9], [1.97, 4.38, 5.47], [9.46, 7.88, 5.93], [0.09, 5.36, 0.02], [6.86, 6.97, 9.25], [9.75, 3.45, 3.65], [4.04, 1.22, 10.03], [6.91, 7.96, 5.98], [9.22, 0.52, 9.54], [4.39, 3.71, 4.73], [1.01, 7.46, 9.86], [8.22, 2.57, 7.62], [10.99, 4.13, 6.63], [11.06, 2.74, 0.9], [1.79, 6.74, 1.3], [2.88, 0.67, 1.31], [3.13, 7.28, 5.75], [6.88, 1.21, 9.71], [0.37, 8.93, 1.28], [4.3, 5.8, 1.35], [9.19, 6.98, 11.12], [3.13, 2.67, 6.84], [9.52, 0.97, 2.66], [7.01, 10.23, 4.69], [5.31, 3.17, 0.25], [8.06, 2.43, 0.61], [0.57, 1.88, 4.8], [5.23, 1.43, 7.54], [9.72, 10.2, 5.14], [0.56, 10.49, 8.26], [7.82, 6.31, 3.68], [7.32, 4.14, 9.93], [8.09, 8.45, 1.89], [0.96, 4.31, 3.0], [2.55, 8.69, 8.05], [4.5, 0.77, 4.58], [9.5, 6.51, 8.29], [7.46, 9.52, 10.55], [8.78, 4.57, 1.54], [6.94, 6.03, 0.92], [3.05, 5.33, 7.49], [10.2, 8.99, 10.21], [6.64, 2.26, 5.57], [0.69, 10.8, 3.2], [6.26, 3.98, 2.54], [3.06, 0.08, 7.91], [8.32, 9.19, 8.05], [5.41, 10.38, 8.82], [4.48, 9.34, 5.32], [8.37, 5.34, 6.08], [3.47, 6.68, 9.86], [2.94, 5.75, 3.63], [0.7, 6.83, 7.1], [1.34, 7.9, 3.93], [9.2, 1.53, 5.38], [3.61, 3.1, 2.24], [3.19, 9.83, 3.21], [10.93, 5.82, 4.66], [5.44, 5.44, 6.55], [5.26, 5.99, 4.21], [2.32, 3.33, 11.01], [1.7, 10.07, 5.97], [5.96, 10.86, 2.0], [9.95, 3.24, 9.77]], "Si": [[1.98, 10.12, 7.58], [7.92, 1.63, 6.33], [4.42, 0.54, 8.62]], "Ta": [[2.65, 8.93, 4.82], [9.53, 2.75, 1.86], [3.68, 5.49, 5.57], [3.64, 2.22, 0.48], [0.18, 3.76, 4.65], [3.59, 7.29, 0.39], [5.3, 10.22, 3.85], [6.91, 4.12, 0.7], [0.54, 3.78, 10.37], [10.1, 6.24, 6.45], [4.72, 2.13, 5.8], [4.51, 4.62, 2.83], [11.1, 7.4, 0.25], [10.77, 10.69, 9.85], [1.66, 3.78, 7.44], [1.07, 6.22, 3.04]]}}, "density": {"method": "The volume that VASP's r²SCAN+rVV10 gave after the learned potential's quench.", "known_error": "It was 4% from the measured density (root mean square) in 45 oxide glasses and dense films.", "g_per_cm3": 6.02}, "thermal_conductivity": {"method": "Calculated by the harmonic theory of Allen and Feldman, in r²SCAN+rVV10 without spin, by our plane-wave PAW DFT code. That relaxed the cell's atoms again at its volume, to 0.003 eV/Å, and found its force constants by perturbation theory, at 500 eV and Γ. They were interpolated to 4×4×4 wavevectors, with the long-ranged forces of the Born charges. A mode's diffusivity sums its couplings to the others by the heat flux, and we gave that sum's delta function a Gaussian's standard deviation of 1.1 meV, which is four spacings of the lower half of the modes. The modes have Bose–Einstein statistics, and the structure is frozen at every temperature. Anharmonicity, the long free paths of sound waves, any electrons' heat and a film's interfaces are left out.", "known_error": "It usually reads low, and it failed its check on films. For about 55 bulk oxide glasses at room temperature, it gave a median 0.8 of the measured value, and 0.65 to 1.1 for eight in ten. About a quarter of those were measured as diffusivities, which we multiplied by our own heat capacities. For 19 oxide and nitride films the median was 0.8 too, but that range was 0.5 to 1.6, and it predicted the changes between one laboratory's films no better than assuming none. In–Zn and In–Ga–Zn oxides read 0.45 to 0.75, and no oxide of Hf or Zr could be checked. Other temperatures are nearly unchecked, and the cold values can be much lower still, as Si₃N₄'s was at 100 K.", "at_300_k_w_per_m_k": 0.718, "along_x_y_and_z_at_300_k_w_per_m_k": [0.756, 0.7, 0.698], "by_temperature_w_per_m_k": {"100 K": 0.359, "150 K": 0.496, "200 K": 0.593, "250 K": 0.665, "300 K": 0.718, "400 K": 0.788, "500 K": 0.829, "600 K": 0.854}}, "dielectric_response": {"method": "Perturbation theory in r²SCAN+rVV10 by our DFT code, on a shifted 2×2×2 mesh, with the ions' part from the harmonic modes at Γ. One soft mode can dominate that part in a cell.", "known_error": "These weren't themselves checked against measurements. In 356 oxide cells both constants were a median 2% above those of a method in VASP, whose static constant erred by about 25% against measured oxides. That one was 1.6 to 1.8 times too high for five of nine films with much La or Zr, and only 0.4 to 0.6 of the four highest measured constants, those of Nb₂O₅, SrTa₂O₆, LaLuO₃ and a bismuth borate.", "electronic_dielectric_constant": 4.27, "static_dielectric_constant": 21.1, "mean_born_charges_e": {"Nb": 6.26, "O": -2.46, "Si": 4.19, "Ta": 6.2}}, "run_times": ["r²SCAN+rVV10 relaxation, perturbation theory with a field and Allen–Feldman sums in our DFT code (100 atoms): 540 s on 16 vCPUs (AMD EPYC)."]}